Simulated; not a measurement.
{"formula": "BaB2S4", "space_group": "Cc", "property": "lattice thermal conductivity", "of": {"temperature_K": 300}, "method": {"name": "the phonons' Boltzmann equation with three-phonon, four-phonon and isotope scattering, and wave-like tunnelling between branches, on forces from r²SCAN", "program": "The DFT code, phono3py 4.13 and FourPhonon 1.3, with our own scripts for the force constants", "known_error": "In our test of r²SCAN near 300 K on 44 crystals that are bonded in three dimensions, it lay typically 13% above single crystals' measured values and 50% above polycrystals', and one in ten was off by a factor of 2."}, "notes": ["The conductivity is a mean over directions, for the perfect lattice as it is at 0 K, whether or not that survives to this temperature.", "The force constants were fitted to the forces in 142 randomly displaced supercells, with Born charges found by perturbation theory with r²SCAN.", "The strongest bonds set the cubic forces' share, which says little of a loosely held atom.", "The carriers' medians are weighted by the heat that each mode carries, and that of the free path needn't be the product of the other two. These medians follow whichever modes still carry the heat, so more scattering can raise them.", "The carriers' speed along a direction is only its part that way, and the figures that name no direction are of the mean.", "Branches are counted from the lowest at each wavevector.", "The phonons' mesh has 594 wavevectors, and a listed mode's share of the heat is that of all its equivalent wavevectors together. The modes nearest Γ also stand for the longer waves that the mesh misses, so their shares, and those of the lowest frequencies, depend on the mesh.", "Tunnelling between branches is in the conductivity, and is left out of the shares of the heat and of the medians.", "The grains' walls are taken to scatter every phonon. The values by axis within one grain have the bulk crystal's tunnelling.", "An element's sites are numbered in the order in which the structure lists them.", "Wavevectors q are in the reciprocal axes of the conventional cell.", "The remaining notes are on the crystal's structure and ground state.", "The gap in r²SCAN is typically 20 to 30% too narrow, by our tests."], "structure": {"cell": {"a": 6.744, "b": 15.818, "c": 6.059, "beta": 110.32}, "sites": [["Ba", "4a", 0, 0.1539, 0], ["B", "4a", 0.0714, 0.481, 0.9009], ["B", "4a", 0.312, 0.1331, 0.5866], ["S", "4a", 0.1202, 0.2154, 0.5373], ["S", "4a", 0.2484, 0.4875, 0.7144], ["S", "4a", 0.3165, 0.0497, 0.7935], ["S", "4a", 0.4771, 0.1351, 0.4037]], "relaxed_in": "r²SCAN", "starting_structure": "a measured one from the Crystallography Open Database"}, "values": {"conductivity_W_per_m_K": 1.5, "conductivity_by_axis_W_per_m_K": {"a": 1.4, "b": 0.81, "c": 2.6}, "principal_conductivities_W_per_m_K": [0.81, 1.0, 2.6], "isotopically_pure_conductivity_W_per_m_K": 1.5, "conductivity_in_100_nm_grains_W_per_m_K": 1.1, "conductivity_by_axis_within_one_100_nm_grain_W_per_m_K": {"a": 0.92, "b": 0.64, "c": 2.1}, "frequency_below_which_heat_is_carried_in_100_nm_grains_cm-1": {"50%": 51, "90%": 347}, "percent_of_heat_by_the_lowest_three_branches_in_100_nm_grains": 54, "lattice_thermal_diffusivity_mm2_per_s": 1.0, "isochoric_heat_capacity_MJ_per_m3_K": 1.47, "heat_carriers": {"median_free_path_nm": 14, "median_speed_km_per_s": 2.2, "median_lifetime_ps": 6.8, "percent_of_heat_capacity_that_carries_half_the_heat": 1.0}, "heat_carriers_along_the_best_direction": {"median_speed_km_per_s": 2.0, "median_lifetime_ps": 3.3, "percent_of_heat_capacity_that_carries_half_the_heat": 1.7}, "heat_carriers_along_the_worst_direction": {"median_speed_km_per_s": 2.0, "median_lifetime_ps": 9.1, "percent_of_heat_capacity_that_carries_half_the_heat": 0.19}, "frequency_below_which_heat_is_carried_cm-1": {"50%": 38, "90%": 334}, "percent_of_heat_by_frequency_cm-1": {"0 to 50": 61, "50 to 100": 10, "100 to 150": 3, "150 to 200": 1, "200 to 250": 2, "250 to 300": 5, "300 to 350": 12, "350 to 400": 3, "over 400": 2}, "percent_of_heat_by_branch": {"1": 19, "2": 21, "3": 24, "4": 2, "5": 2, "6": 2, "7 to 42": 30}, "modes_that_carry_the_most_heat": [{"branch": 3, "at": "q = (1/9, 0, 0)", "equivalent_wavevectors": 2, "frequency_cm-1": 20, "speed_km_per_s": 3.5, "lifetime_ps": 65, "percent_of_heat": 4.5}, {"branch": 3, "at": "q = (0, 0, 1/11)", "equivalent_wavevectors": 2, "frequency_cm-1": 28, "speed_km_per_s": 5.3, "lifetime_ps": 25, "percent_of_heat": 3.6}, {"branch": 3, "at": "q = (1/9, 0, −1/11)", "equivalent_wavevectors": 2, "frequency_cm-1": 34, "speed_km_per_s": 5.3, "lifetime_ps": 20, "percent_of_heat": 3.2}, {"branch": 1, "at": "q = (1/9, 0, 0)", "equivalent_wavevectors": 2, "frequency_cm-1": 11, "speed_km_per_s": 2.1, "lifetime_ps": 88, "percent_of_heat": 2.3}, {"branch": 2, "at": "q = (0, 0, 1/11)", "equivalent_wavevectors": 2, "frequency_cm-1": 14, "speed_km_per_s": 2.6, "lifetime_ps": 61, "percent_of_heat": 2.1}, {"branch": 1, "at": "q = (1/9, 0, −1/11)", "equivalent_wavevectors": 2, "frequency_cm-1": 16, "speed_km_per_s": 2.5, "lifetime_ps": 58, "percent_of_heat": 2.1}, {"branch": 3, "at": "q = (0, 1/3, 1/11)", "equivalent_wavevectors": 4, "frequency_cm-1": 38, "speed_km_per_s": 4.4, "lifetime_ps": 8.3, "percent_of_heat": 1.9}, {"branch": 2, "at": "q = (1/9, 1/3, 0)", "equivalent_wavevectors": 4, "frequency_cm-1": 22, "speed_km_per_s": 2.5, "lifetime_ps": 24, "percent_of_heat": 1.7}], "heat_capacity_weighted_anharmonic_linewidth_percent_of_frequency": 2.5, "cubic_forces_at_classical_thermal_displacements_percent_of_harmonic": 14, "four_phonon_percent_of_heat_carrying_phonons_scattering": 14, "tunnelling_percent_of_conductivity": 9}, "ground_state": {"method": "r²SCAN", "program": "dft", "energy_above_hull_meV_per_atom": 0, "magnetic_order": "none"}, "notes_on_the_results": {"notes": ["The direction of the lowest principal value lies along b.", "The conductivity would be 16% higher without four-phonon scattering, and 1% lower in the relaxation-time approximation.", "Our own correction for the longest sound waves, which phono3py's mesh samples poorly, gives 12% of the conductivity.", "Tunnelling isn't calculated again for the mean values without four-phonon scattering, with one isotope of each element and in grains, but is held at 0.13 W/(m K).", "By the fitted force constants, the lowest optical mode at Γ is 63 cm⁻¹, with 65% of its kinetic energy on Ba and 33% on S (22% on S3); and the lowest mode of the waves that double the cell, at q = (1/2, 1/2, 0), is 23 cm⁻¹, with 61% of its kinetic energy on Ba and 35% on S (14% on S4). Under 40 cm⁻¹ the fit can be off by tens of cm⁻¹, and can hide a weak instability.", "A separate calculation of its harmonic spectrum, by frozen waves, found no imaginary mode at its own wavevectors."]}, "run_times": {"this_property": ["Drawing of randomly displaced supercells: 2 s on 4 vCPUs (Intel Xeon).", "r²SCAN single point, 126 runs: from 6 s (42 atoms, 2×2×2 k-mesh) to 32 s (56 atoms, 6 k-points) on 16 vCPUs, summing to 24 min.", "r²SCAN single point, 20 runs (42 atoms, 6 k-points): 16 to 18 s each on 4 vCPUs (AMD EPYC), summing to 5.7 min.", "r²SCAN DFPT permittivity and Born charges with their ground state (14 atoms, 36 k-points, further k-points of its own for the field's response): 20 s on 16 vCPUs (AMD EPYC).", "phono3py and FourPhonon, phonon Boltzmann transport with three-phonon scattering and randomly sampled four-phonon processes, after a fit of force constants to given forces (14 atoms, 594 three-phonon q-points): 10 min on 16 vCPUs (AMD EPYC).", "Together these used 9.6 vCPU-hours."]}}